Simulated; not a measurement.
{"formula": "Ni2Ge", "space_group": "P6_3/mmc", "property": "electric field gradients and quadrupole couplings", "method": {"name": "r²SCAN", "program": "our DFT code", "known_error": "In our tests on 74 crystals, 83 quadrupole couplings of various elements lay typically 10% from the measured ones, and within 25% four times in five, though small ones can be far off."}, "notes": ["The gradients are for atoms at rest. Vzz is the tensor's principal value of largest size. A coupling is the size of eQVzz/h, for the isotope's tabulated quadrupole moment Q (Stone, IAEA, INDC(NDS)-0833, 2021). A site's number counts its element's sites in the structure's order.", "The remaining notes are on the crystal's structure and ground state.", "A real form can lie above another if it is made at high pressure or temperature. DFT can also misrank two forms, as r²SCAN puts rutile above anatase, and hcp Co above bcc."], "caution": "Some of these results are doubtful; see the notes after them.", "structure": {"cell": {"a": 3.979, "c": 5.034}, "sites": [["Ni", "2a", 0, 0, 0], ["Ni", "2c", "1/3", "2/3", 0.25], ["Ge", "2d", "1/3", "2/3", 0.75]], "relaxed_in": "r²SCAN", "starting_structure": "a calculated one from the Materials Project"}, "values": {"sites": {"Ni1": {"Vzz_1e21_V_per_m2": -1.24, "asymmetry": 0.0, "isotope": "61Ni", "quadrupole_coupling_size_MHz": 4.86, "highest_NQR_line_MHz": 2.43}, "Ni2": {"Vzz_1e21_V_per_m2": 0.99, "asymmetry": 0.0, "isotope": "61Ni", "quadrupole_coupling_size_MHz": 3.89, "highest_NQR_line_MHz": 1.95}, "Ge": {"Vzz_1e21_V_per_m2": 8.63, "asymmetry": 0.0, "Vzz_axis": "along c (towards a neighbouring Ni)", "isotope": "73Ge", "quadrupole_coupling_size_MHz": 40.9, "highest_NQR_line_MHz": 6.82}}}, "ground_state": {"method": "r²SCAN", "program": "our DFT code", "energy_above_hull_meV_per_atom": 33, "magnetic_order": "none"}, "notes_on_the_results": {"notes": ["By Löwdin's projections, Ge's p orbital along the axis of Vzz holds 0.99 electrons, and the two across it 1.11 each on average. These counts move charge from anions to cations, so they compare only between sites with like neighbours, and to about 0.03 electron. So small an imbalance says little about the gradient.", "The gradient at Ni1 and Ni2 is less sure than the known error says. In our repeats of gradients over 0.3 × 10²¹ V/m² that passed our other checks, our DFT code's and VASP's sizes differed by over a quarter at 17 of 48 sites of Ni and 12 of 44 of Ir, against 4% of all others.", "At Ni1 and Ni2, a coarser mesh of k-points may change the gradient by up to a quarter, or by 0.04 × 10²¹ V/m² where it is small.", "The remaining notes are on the crystal's structure and ground state.", "Another structure of this formula, one from the Materials Project in space group Pnma, lies 30 meV per atom below the crystal."]}, "run_times": {"this_property": ["Our DFT code, r²SCAN single point with electric field gradients, 2 runs (6 atoms): 32 s (3,328 k-points) and 55 s (7,056 k-points) on 4 vCPUs (Intel Xeon).", "Our DFT code, r²SCAN single point (6 atoms, 1,470 k-points): 28 s on 4 vCPUs (Intel Xeon).", "Together these used 7.7 vCPU-minutes."]}}